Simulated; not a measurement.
{"material": "amorphous SiO₂/largely crystalline HfO₂ with an oxide layer of 75% Yb and 25% Ba", "family": "dipole layers between amorphous silica and largely crystalline hafnia", "design": {"dopant": "Ba", "codopant": "Yb", "share": 75}, "added_cations_1e14_per_cm2": {"Ba": 1.81, "Yb": 5.44}, "method": "Learned potentials made this structure. NEP89 quenched the two films, and PET-MAD relaxed them, and then, with every mass set to 25 u, melted the middle of the stack at 5000 K, held it at 3200 K for 4.5 ps, cooled it to 1400 K in 9 ps and then to 100 K, and relaxed it. r²SCAN in VASP at 420 eV (PAW, Γ point, dipole correction) then relaxed it for up to 12 steps, towards 0.12 eV/Å. Atoms tagged 0 stayed where the potentials put them, and those tagged 2 moved as one body. A threshold shift is the vacuum step of a blank, which is the same stack with a layer of HfO₂, less this stack's. The learned potential is poor for open 4f shells, so it melted Lu in place of Yb, and only the DFT relaxation tells the two apart. There Yb is trivalent, with its 4f electrons held in the core, so their levels are left out of the gap. Our DFT code has no PAW file of Eu, Gd or Yb with 4f in the core, so VASP calculated these cells. The undoped ones are our DFT code's.", "check_against_measurements": "This method missed its check: for six elements, differences between mean shifts were 0.32 V off, where 0.25 was allowed and predicting no change gives 0.44. That supports a large change's direction, and not its size. The other quantities are unchecked. No measured shift was compared for Ba. No measured shift was compared for Yb.", "limits": "There is no silicon channel, gate metal or fixed charge, and the layer was put at the interface by hand. The potentials have no explicit long-range electrostatics. PET-MAD's energies favour large dipoles more than r²SCAN's do, so it probably exaggerates differences between layers. The slab's free faces can set its gap. The melt's height is fixed by an assumed volume for each oxide, which the added thickness mostly repeats.", "note": "This is one small glass. Its step scatters from glass to glass by 0.6 to 1.2 V, depending on the layer, so only the mean of many is a prediction. A state's shares are of its weight inside VASP's PAW spheres, and another division would give other shares.", "zero_of_the_shifts": "The blank only adds HfO₂ to HfO₂, which should shift nothing, yet its vacuum step lies 0.26 ± 0.05 V from that of the stack with no layer, for an unknown cause. So the zero of these shifts is unsure by about that much, and those from the blank were mostly more negative than the measured ones.", "threshold_shift_of_all_cells_V": {"mean": -0.688, "standard_error": 0.084, "cells": 128, "mean_from_the_stack_with_no_layer": -0.423}, "r2SCAN": {"vacuum_step_hafnia_less_silica_eV": 1.756, "slab_gap_eV": 2.283, "highest_filled_state_shares": {"Si": 0.0, "O": 0.89, "Hf": 0.06, "Ba": 0.0, "Yb": 0.05}, "lowest_empty_state_shares": {"Si": 0.39, "O": 0.61, "Hf": 0.0, "Ba": 0.0, "Yb": 0.0}, "threshold_shift_V": -3.229, "largest_force_left_eV_per_angstrom": 0.407, "dopants": {"Ba": {"effective_coordination_number": 5.1, "oxygen_bond_angstrom": 2.669, "share_of_its_oxygens_on_Si": 0.82, "share_of_its_oxygens_on_Hf": 0.18}, "Yb": {"effective_coordination_number": 5.15, "oxygen_bond_angstrom": 2.19, "share_of_its_oxygens_on_Si": 0.43, "share_of_its_oxygens_on_Hf": 0.68}}, "Si_O_Si_bridges": 39, "oxygens_on_one_Si": 17, "O_O_bonds": 0}, "structure_from_the_learned_potentials": {"cell_angstrom": [10.5, 10.5, 29.0], "elements": "Si Si O O O O O Si O O Si O O O Si O O O Si O O Si Si O O O O Si O O O O Si O Si O Si O Si O O O O O Si O Si Si Si O O Si Si O O O O O O Si O O O O O Si O Si Si O Si O O O O Hf O Hf Hf Hf O O O O O O Hf Hf Hf O O O Hf Hf Hf O O O O O Hf O O O O Hf Hf O O Hf O Hf O O O Hf Hf O O O Hf Hf O O Hf O Hf Hf O Hf O Hf O O O O O O O O O O O O Ba Ba O Yb Yb Yb O O O Yb O O Yb O O O O O Yb", "tags": "0001110101000000110010010001101100011110110111111000000001011011000101102221221221121121121221121121222211112222121212121211112221221111111122221111111111111111111", "positions_angstrom": [[7.484, 8.54, 6.158], [7.099, 0.85, 6.147], [1.597, 6.34, 5.816], [5.806, 0.643, 12.067], [5.902, 6.282, 14.654], [0.74, 8.787, 17.842], [4.735, 9.194, 8.825], [6.278, 10.371, 13.485], [6.748, 2.186, 5.28], [9.954, 1.285, 11.572], [2.865, 2.581, 6.283], [6.34, 3.605, 7.391], [8.898, 7.745, 6.205], [1.711, 3.65, 5.846], [1.023, 4.974, 6.457], [5.766, 0.5, 7.046], [0.35, 8.628, 11.55], [8.721, 6.618, 12.35], [5.43, 6.338, 5.922], [4.28, 2.982, 5.643], [6.296, 2.732, 10.654], [6.027, 9.98, 8.297], [9.657, 0.68, 7.977], [8.265, 4.122, 11.688], [5.428, 6.012, 7.537], [2.886, 7.628, 7.773], [1.308, 4.886, 8.059], [5.334, 4.867, 13.829], [2.278, 7.422, 12.609], [9.919, 5.189, 6.266], [6.642, 0.257, 9.587], [0.208, 4.809, 12.613], [6.574, 5.019, 8.174], [10.076, 2.051, 8.771], [5.82, 3.424, 5.85], [1.676, 1.343, 10.006], [5.777, 1.235, 10.623], [5.817, 4.933, 12.238], [1.716, 7.845, 11.17], [6.456, 7.503, 5.492], [6.954, 9.002, 12.871], [9.873, 5.351, 10.141], [7.07, 8.876, 7.706], [1.647, 6.546, 10.161], [6.731, 4.216, 11.156], [6.54, 5.051, 9.763], [9.464, 5.295, 11.763], [3.545, 10.485, 15.185], [8.503, 8.495, 19.221], [3.097, 2.569, 7.883], [2.08, 8.963, 5.687], [1.762, 10.338, 6.517], [2.645, 7.499, 6.168], [8.332, 1.097, 7.167], [2.472, 10.2, 7.961], [7.482, 9.965, 5.346], [10.321, 6.966, 8.216], [2.605, 8.866, 10.183], [4.007, 6.961, 5.479], [0.578, 5.867, 9.194], [9.4, 0.908, 17.733], [2.395, 1.121, 5.762], [9.894, 10.273, 9.312], [4.283, 1.258, 9.862], [0.201, 0.15, 6.846], [9.241, 6.435, 7.095], [7.943, 5.784, 7.786], [0.01, 1.191, 10.142], [3.154, 8.936, 8.695], [6.593, 8.651, 15.615], [2.935, 1.503, 9.086], [5.884, 4.93, 5.194], [5.671, 4.009, 21.789], [5.674, 7.51, 21.783], [8.199, 0.516, 21.984], [0.741, 7.592, 19.572], [8.196, 7.514, 21.981], [4.415, 0.509, 23.367], [5.775, 0.41, 19.554], [9.665, 4.012, 23.379], [2.945, 7.506, 21.974], [3.549, 1.41, 15.964], [0.778, 4.017, 15.152], [0.424, 0.522, 21.785], [7.063, 8.935, 19.937], [2.914, 7.478, 18.794], [4.416, 4.007, 23.372], [8.221, 2.425, 18.376], [0.2, 0.57, 19.455], [5.705, 2.261, 23.747], [4.817, 10.265, 14.19], [0.42, 4.01, 21.796], [9.665, 7.512, 23.368], [10.162, 7.718, 16.577], [0.399, 3.806, 19.766], [3.265, 2.255, 23.801], [1.591, 0.795, 17.989], [9.426, 8.901, 14.98], [0.456, 9.264, 23.73], [4.61, 9.256, 19.637], [1.833, 9.26, 22.262], [0.423, 7.508, 21.785], [2.949, 0.512, 21.976], [3.266, 9.257, 23.788], [6.693, 3.844, 18.037], [2.933, 2.226, 17.66], [5.583, 4.162, 19.648], [4.144, 5.626, 19.839], [8.515, 5.767, 23.8], [9.668, 0.513, 23.37], [5.676, 0.52, 21.787], [1.829, 2.26, 22.275], [1.405, 5.646, 20.09], [5.704, 9.26, 23.734], [6.694, 2.284, 20.106], [7.081, 5.762, 22.272], [10.262, 4.565, 16.699], [8.196, 4.013, 21.993], [4.105, 1.127, 18.839], [3.266, 5.762, 23.798], [5.195, 7.327, 19.698], [7.084, 9.264, 22.271], [1.614, 2.252, 20.146], [9.289, 7.075, 19.347], [2.803, 5.559, 18.135], [6.807, 0.784, 17.906], [4.414, 7.507, 23.362], [1.828, 5.757, 22.275], [8.518, 9.263, 23.799], [4.932, 7.566, 16.111], [0.455, 5.764, 23.746], [7.081, 2.263, 22.277], [3.502, 6.129, 16.367], [9.53, 2.176, 19.967], [6.668, 5.795, 20.161], [3.772, 9.261, 16.33], [6.286, 3.805, 14.576], [8.455, 8.641, 17.596], [0.728, 6.21, 17.585], [1.639, 9.399, 20.18], [8.517, 2.262, 23.806], [5.704, 5.761, 23.739], [0.457, 2.259, 23.749], [2.945, 4.008, 21.99], [8.417, 8.603, 10.756], [9.37, 2.529, 13.794], [9.574, 9.47, 19.938], [1.812, 5.486, 13.988], [7.082, 4.77, 16.254], [7.775, 7.563, 14.225], [8.649, 3.282, 16.31], [4.042, 3.837, 18.219], [2.16, 10.22, 14.423], [0.853, 8.811, 13.743], [8.862, 6.076, 15.992], [5.748, 7.017, 17.776], [7.898, 10.276, 16.336], [0.917, 7.18, 15.03], [1.456, 3.787, 17.893], [3.762, 4.787, 13.818], [9.378, 4.199, 18.552], [7.373, 0.671, 14.356], [2.875, 9.589, 18.38]]}, "structure_after_r2SCAN": {"cell_angstrom": [10.5, 10.5, 29.0], "elements": "Si Si O O O O O Si O O Si O O O Si O O O Si O O Si Si O O O O Si O O O O Si O Si O Si O Si O O O O O Si O Si Si Si O O Si Si O O O O O O Si O O O O O Si O Si Si O Si O O O O Hf O Hf Hf Hf O O O O O O Hf Hf Hf O O O Hf Hf Hf O O O O O Hf O O O O Hf Hf O O Hf O Hf O O O Hf Hf O O O Hf Hf O O Hf O Hf Hf O Hf O Hf O O O O O O O O O O O O Ba Ba O Yb Yb Yb O O O Yb O O Yb O O O O O Yb", "tags": "0001110101000000110010010001101100011110110111111000000001011011000101102221221221121121121221121121222211112222121212121211112221221111111122221111111111111111111", "positions_angstrom": [[7.484, 8.54, 6.158], [7.099, 0.85, 6.147], [1.597, 6.34, 5.816], [5.729, 0.354, 12.024], [5.645, 5.669, 14.611], [0.45, 7.998, 17.689], [4.735, 9.194, 8.825], [6.036, 9.895, 13.386], [6.748, 2.186, 5.28], [9.876, 1.158, 11.543], [2.865, 2.581, 6.283], [6.34, 3.605, 7.391], [8.898, 7.745, 6.205], [1.711, 3.65, 5.846], [1.023, 4.974, 6.457], [5.766, 0.5, 7.046], [0.32, 8.416, 11.465], [8.699, 6.406, 12.265], [5.43, 6.338, 5.922], [4.28, 2.982, 5.643], [6.277, 2.582, 10.734], [6.027, 9.98, 8.297], [9.657, 0.68, 7.977], [8.309, 3.946, 11.562], [5.428, 6.012, 7.537], [2.886, 7.628, 7.773], [1.308, 4.886, 8.059], [5.216, 4.337, 13.655], [2.293, 7.271, 12.588], [9.919, 5.189, 6.266], [6.66, 0.23, 9.576], [0.27, 4.646, 12.51], [6.574, 5.019, 8.174], [10.076, 2.051, 8.771], [5.82, 3.424, 5.85], [1.649, 1.325, 10.009], [5.736, 1.098, 10.658], [5.859, 4.819, 12.187], [1.766, 7.739, 11.164], [6.456, 7.503, 5.492], [6.647, 8.52, 12.724], [9.894, 5.272, 10.08], [7.07, 8.876, 7.706], [1.724, 6.486, 10.096], [6.761, 4.076, 11.116], [6.542, 4.929, 9.745], [9.51, 5.118, 11.703], [3.306, 9.895, 15.088], [8.275, 7.682, 19.035], [3.097, 2.569, 7.883], [2.08, 8.963, 5.687], [1.762, 10.338, 6.517], [2.645, 7.499, 6.168], [8.332, 1.097, 7.167], [2.472, 10.2, 7.961], [7.482, 9.965, 5.346], [10.321, 6.966, 8.216], [2.607, 8.823, 10.181], [4.007, 6.961, 5.479], [0.593, 5.856, 9.19], [9.134, 0.134, 17.584], [2.395, 1.121, 5.762], [9.878, 10.24, 9.283], [4.274, 1.207, 9.845], [0.201, 0.15, 6.846], [9.241, 6.435, 7.095], [7.943, 5.784, 7.786], [-0.013, 1.141, 10.137], [3.154, 8.936, 8.695], [6.246, 8.026, 15.492], [2.921, 1.548, 9.129], [5.884, 4.93, 5.194], [5.452, 3.157, 21.566], [5.455, 6.658, 21.56], [7.98, -0.336, 21.76], [0.51, 6.76, 19.378], [7.977, 6.662, 21.757], [4.196, -0.343, 23.144], [5.544, -0.419, 19.366], [9.446, 3.16, 23.156], [2.726, 6.654, 21.751], [3.351, 0.712, 16.034], [0.503, 3.428, 14.965], [0.205, -0.33, 21.562], [6.852, 8.079, 19.781], [2.616, 6.666, 18.534], [4.197, 3.155, 23.149], [7.971, 1.651, 18.257], [-0.054, -0.27, 19.273], [5.486, 1.409, 23.523], [4.564, 9.84, 14.041], [0.202, 3.158, 21.572], [9.446, 6.66, 23.144], [9.878, 6.952, 16.426], [0.159, 2.981, 19.577], [3.046, 1.403, 23.578], [1.314, -0.063, 17.81], [9.114, 8.214, 14.865], [0.238, 8.412, 23.506], [4.495, 8.37, 19.123], [1.614, 8.408, 22.039], [0.204, 6.656, 21.562], [2.73, -0.34, 21.753], [3.047, 8.405, 23.564], [6.422, 3.022, 17.88], [2.624, 1.427, 17.73], [5.304, 3.327, 19.464], [3.914, 4.857, 19.63], [8.296, 4.915, 23.577], [9.449, -0.339, 23.147], [5.457, -0.332, 21.564], [1.61, 1.408, 22.052], [1.188, 4.809, 19.86], [5.486, 8.408, 23.511], [6.5, 1.465, 19.917], [6.862, 4.91, 22.049], [9.996, 3.802, 16.574], [7.978, 3.161, 21.769], [3.853, 0.36, 18.862], [3.048, 4.91, 23.575], [5.05, 6.464, 19.497], [6.865, 8.412, 22.048], [1.437, 1.448, 19.886], [9.062, 6.258, 19.092], [2.546, 4.778, 17.909], [6.552, 0.026, 17.744], [4.195, 6.655, 23.139], [1.61, 4.905, 22.051], [8.299, 8.411, 23.575], [4.653, 6.85, 15.99], [0.236, 4.912, 23.523], [6.862, 1.411, 22.054], [3.149, 5.392, 16.054], [9.327, 1.364, 19.796], [6.445, 4.934, 19.94], [3.486, 8.54, 16.08], [6.25, 3.267, 14.291], [8.172, 7.88, 17.421], [0.487, 5.432, 17.375], [1.428, 8.554, 19.977], [8.298, 1.41, 23.583], [5.486, 4.909, 23.516], [0.238, 1.407, 23.526], [2.726, 3.156, 21.766], [8.395, 8.479, 10.787], [8.827, 2.162, 13.68], [9.344, 8.636, 19.77], [1.768, 4.913, 14.121], [6.815, 4.134, 16.199], [7.446, 7.02, 14.059], [8.375, 2.571, 16.197], [3.768, 3.085, 18.039], [1.9, 9.765, 14.33], [0.624, 8.308, 13.708], [8.624, 5.329, 15.843], [5.522, 6.018, 17.518], [7.699, 9.578, 16.221], [0.735, 6.637, 14.92], [1.178, 3.004, 17.702], [3.664, 4.121, 13.488], [9.12, 3.428, 18.429], [7.19, 0.072, 14.286], [2.608, 8.758, 18.156]]}, "run_times": ["melt and quench of 2 cells with the learned potential PET-MAD, 64 runs (163 atoms): 3,443 to 9,035 s each on 4 vCPUs (AMD EPYC, Intel Xeon).", "r²SCAN relaxation in VASP, 128 runs (163 atoms): 1,469 to 5,126 s each on 16 vCPUs (AMD EPYC, Intel Xeon).", "HSE06 single point in VASP, 4 runs (163 atoms): 1,320 to 2,649 s each on 16 vCPUs (AMD EPYC, Intel Xeon)."]}